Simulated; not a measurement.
{"formula": "MnHf8Te6", "space_group": "Pmmn", "property": "band gap", "method": {"name": "HSE06, without phonons or spin–orbit coupling", "program": "dft", "known_error": "In our tests HSE06 gave no result for about one crystal in 500."}, "notes": ["The remaining notes are on the crystal's structure and ground state.", "r²SCAN+rVV10 can give a metal moments that are too large, or that the real one lacks, and can choose the wrong order."], "caution": "The crystal's structure or ground state is in some doubt; see the notes after the results.", "structure": {"origin_choice": 2, "cell": {"a": 3.778, "b": 25.784, "c": 7.628}, "sites": [["Mn", "2a", 0.25, 0.25, 0.1672], ["Hf", "2a", 0.25, 0.25, 0.5464], ["Hf", "2b", 0.25, 0.75, 0.0782], ["Hf", "4e", 0.25, 0.1513, 0.9449], ["Hf", "4e", 0.25, 0.5519, 0.9419], ["Hf", "4e", 0.25, 0.682, 0.7355], ["Te", "4e", 0.25, 0.0477, 0.7784], ["Te", "4e", 0.25, 0.0938, 0.2985], ["Te", "4e", 0.25, 0.6685, 0.3517]], "relaxed_in": "r²SCAN+rVV10", "starting_structure": "a calculated one from the Materials Project"}, "values": {"band_gap_eV": null}, "ground_state": {"method": "r²SCAN+rVV10", "program": "dft", "energy_above_hull_meV_per_atom": 12, "band_gap_eV": 0.0, "band_gap_with_spin_orbit_eV": 0.0, "magnetic_order": "antiferromagnetic", "kind_of_order_is_decided_in_this_method": false}, "notes_on_the_results": {"notes": ["HSE06 gave no result. By the plan of the DFT code, the quick way to the hybrid's levels needs more memory than this cell's run had here, and no run with more gave a result. Another build or program may need far less.", "The remaining notes are on the crystal's structure and ground state.", "The magnetic order is undecided, since the lowest states are too close to rank with confidence."]}, "run_times": {"this_property": ["The DFT code, check of an input that wasn't run, unfinished: 15 s on 32 vCPUs (Intel Xeon)."]}}